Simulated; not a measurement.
{"formula": "PrAu2Si2", "space_group": "I4/mmm", "property": "plasma frequency and Fermi velocity", "method": {"name": "r²SCAN", "program": "Our DFT code and BoltzTraP2 26.3.1", "known_error": "In our tests on 28 metals, its plasma frequencies missed the measured ones by 13% in the median and were mostly too high, most of all in the magnets Fe and FeSn, at 1.7 and 2.6 times the measured."}, "notes": ["BoltzTraP2 interpolated the bands from 180 irreducible k-points. The sums over the Fermi surface are at 300 K, without spin–orbit coupling. The plasma frequency is Drude's, unscreened. All electrons are taken to have one mean free path λ, which isn't calculated. Correlations that make electrons heavier are left out.", "The remaining notes are on the crystal's structure and ground state.", "Pr is calculated as trivalent, with its 4f electrons held in the core, so their moment and levels are left out. Its PAW file is pslibrary's, regenerated with an added f projector that was set by agreement with VASP.", "The ground state's values with spin–orbit coupling are our DFT code's without it, plus the changes that VASP finds in r²SCAN, since our DFT code can't add it with our PAW files that hold 4f electrons in the core."], "structure": {"cell": {"a": 4.329, "c": 10.248}, "sites": [["Pr", "2a", 0, 0, 0], ["Au", "4d", 0, 0.5, 0.25], ["Si", "4e", 0, 0, 0.3853]], "relaxed_in": "r²SCAN", "starting_structure": "a measured one from the Crystallography Open Database"}, "values": {"plasma_frequency_eV": 5.15, "rms_fermi_velocity_1e5_m_per_s": 9.06, "resistivity_times_mean_free_path_1e-16_ohm_m2": 17.1, "lowest_plasma_frequency_eV": 5.09, "highest_plasma_frequency_eV": 5.19, "resistivity_times_mean_free_path_along_best_axis_1e-16_ohm_m2": 16.2, "resistivity_times_mean_free_path_along_worst_axis_1e-16_ohm_m2": 17.6}, "ground_state": {"method": "r²SCAN", "program": "our DFT code", "energy_above_hull_meV_per_atom": 0, "magnetic_order_without_4f_moments": "none"}, "repeats": [{"of": "a sum over the Fermi surface", "report": ["Fermi surface at 300 K, on the structure that our DFT code relaxed, by BoltzTraP2 on VASP's bands in r²SCAN without spin–orbit coupling.", "The plasma frequency is 5.18 eV in the ab plane and 5.08 along c, with a root mean square of 5.15. The root-mean-square velocity is 9.05 × 10⁵ m/s.", "With one mean free path for all electrons, the resistivity times that path is 17.7 × 10⁻¹⁶ Ω m² in the ab plane and 16.2 along c, with a harmonic mean of 17.1.", "Each run chooses its own uniform k-mesh, which here has 2,025 points, so part of any difference from another run may be the mesh's.", "The f projector that our DFT code uses for Pr was set by agreement with VASP, so the two codes aren't wholly independent here."], "run_times": {"this_calculation": ["BoltzTraP2, band interpolation and Boltzmann transport, 2 runs (5 atoms, 3 bands): 7 s (89 irreducible k-points) and 9 s (180 irreducible k-points) on 4 vCPUs (AMD EPYC)."]}}], "notes_on_the_results": {"notes": ["The plasma frequency is 5.19 eV in the ab plane and 5.09 along c, with a root mean square of 5.15.", "The resistivity times λ is 17.6 × 10⁻¹⁶ Ω m² in the ab plane and 16.2 along c, with a harmonic mean of 17.1."]}, "run_times": {"this_property": ["Our DFT code, r²SCAN single point with band energies, 3 runs (5 atoms, 512 k-points): from 7 s (bands at 89 k-points) to 17 s (bands at 320 k-points) on 4 vCPUs (AMD EPYC), summing to 33 s.", "BoltzTraP2, band interpolation and Boltzmann transport, 2 runs (5 atoms, 3 bands): 7 s (89 irreducible k-points) and 8 s (180 irreducible k-points) on 4 vCPUs (AMD EPYC).", "Together these used 3.2 vCPU-minutes."]}}